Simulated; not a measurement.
{"formula": "SrTh(PO4)2", "space_group": "C2", "property": "electric field gradients and quadrupole couplings", "method": {"name": "r²SCAN", "program": "dft", "known_error": "In our tests on 74 crystals, 83 quadrupole couplings of various elements lay typically 10% from the measured ones, and within 25% four times in five, though small ones can be far off."}, "notes": ["The gradients are for atoms at rest. Vzz is the tensor's principal value of largest size. A coupling is the size of eQVzz/h, for the isotope's tabulated quadrupole moment Q (Stone, IAEA, INDC(NDS)-0833, 2021). A site's number counts its element's sites in the structure's order.", "Spin–orbit coupling is left out, which can move the gradients at and beside Th. In our tests it moved some heavy elements' by next to nothing, and Bi's in Bi₂Se₃ by over half.", "We haven't compared a gradient at Th with measurement, so the known error doesn't cover it.", "The remaining notes are on the crystal's structure and ground state.", "The gap in r²SCAN is typically 20 to 30% too narrow, by our tests."], "caution": "Some of these results are doubtful; see the notes after them.", "structure": {"cell": {"a": 7.742, "b": 5.134, "c": 8.313, "beta": 91.01}, "sites": [["Sr", "2a", 0, 0, 0], ["Th", "2b", 0, 0.0127, 0.5], ["P", "4c", 0.1089, 0.451, 0.2561], ["O", "4c", 0.0515, 0.2715, 0.7323], ["O", "4c", 0.0594, 0.7394, 0.2776], ["O", "4c", 0.1963, 0.4005, 0.0986], ["O", "4c", 0.2165, 0.3645, 0.4095]], "relaxed_in": "r²SCAN", "starting_structure": "a calculated one from the Open Quantum Materials Database"}, "values": {"sites": {"Sr": {"Vzz_1e21_V_per_m2": -7.02, "asymmetry": 0.29, "isotope": "87Sr", "quadrupole_coupling_size_MHz": 51.8, "highest_NQR_line_MHz": 8.57}, "Th": {"Vzz_1e21_V_per_m2": -46.7, "asymmetry": 0.08, "isotope": "229Th", "quadrupole_coupling_size_MHz": 3511, "highest_NQR_line_MHz": 1052}, "P": {"Vzz_1e21_V_per_m2": -2.88, "asymmetry": 0.89}, "O1": {"Vzz_1e21_V_per_m2": 7.38, "asymmetry": 0.11, "Vzz_axis": "towards a neighbouring P", "isotope": "17O", "quadrupole_coupling_size_MHz": 4.57, "highest_NQR_line_MHz": 1.37}, "O2": {"Vzz_1e21_V_per_m2": 8.41, "asymmetry": 0.23, "Vzz_axis": "towards a neighbouring P", "isotope": "17O", "quadrupole_coupling_size_MHz": 5.21, "highest_NQR_line_MHz": 1.55}, "O3": {"Vzz_1e21_V_per_m2": 7.67, "asymmetry": 0.15, "Vzz_axis": "towards a neighbouring P", "isotope": "17O", "quadrupole_coupling_size_MHz": 4.74, "highest_NQR_line_MHz": 1.42}, "O4": {"Vzz_1e21_V_per_m2": 7.69, "asymmetry": 0.47, "Vzz_axis": "towards a neighbouring P", "isotope": "17O", "quadrupole_coupling_size_MHz": 4.76, "highest_NQR_line_MHz": 1.37}}}, "ground_state": {"method": "r²SCAN", "program": "dft", "energy_above_hull_meV_per_atom": 0, "magnetic_order": "none"}, "notes_on_the_results": {"notes": ["By Löwdin's projections, O2's p orbital along the axis of Vzz holds 1.54 electrons, and the two across it 1.76 each on average; O3's p orbital along the axis of Vzz holds 1.56 electrons, and the two across it 1.76 each on average; O4's p orbital along the axis of Vzz holds 1.55 electrons, and the two across it 1.74 each on average. These counts move charge from anions to cations, so they compare only between sites with like neighbours, and to about 0.03 electron. In our tests such counts followed large changes of a gradient, but not always those of about 10%.", "Where the asymmetry is near 1, Vzz's sign and axis say little."]}, "run_times": {"this_property": ["r²SCAN single point with electric field gradients (12 atoms, 256 k-points): 52 s on 4 vCPUs (Intel Xeon).", "r²SCAN single point (12 atoms, 256 k-points): 84 s on 4 vCPUs (Intel Xeon).", "Together these used 9.1 vCPU-minutes."]}}